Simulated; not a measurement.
{"formula": "NaSrCeBr6", "space_group": "P-31c", "property": "electric field gradients and quadrupole couplings", "method": {"name": "r²SCAN+U (U = 1 eV on Ce)", "program": "dft", "known_error": "In our tests on 74 crystals, none a known magnet or with a U, 83 quadrupole couplings lay typically 10% from the measured ones, but small ones can be far off, and in four salts with nearly degenerate d orbitals Fe's Mössbauer splittings were mostly 1.6 to 3 times too large."}, "notes": ["The gradients are for atoms at rest. Vzz is the tensor's principal value of largest size. A coupling is the size of eQVzz/h, for the isotope's tabulated quadrupole moment Q (Stone, IAEA, INDC(NDS)-0833, 2021).", "Spin–orbit coupling is left out, which can move the gradients at and beside Ce. In our tests it moved some heavy elements' by next to nothing, and Bi's in Bi₂Se₃ by over half.", "The gradients are those of the magnetic state, whose order, uneven filling of the orbitals or slight distortion can give a site a gradient or an asymmetry that the structure's symmetry forbids. Where it makes a site's atoms differ, the largest is given. An NQR line leaves out the hyperfine field of that order, which would split it.", "The remaining notes are on the crystal's structure and ground state.", "In our tests on UO₂, CeO₂ and CeF₃, the gap in r²SCAN+U was about 1 to 3 eV too narrow (against the measured gaps in Chen and Kaltsoyannis, J. Phys. Chem. C 126, 11426, 2022; Lukens et al., Chemical Science, 2023; and Itoh et al., Journal of Luminescence, 2009).", "r²SCAN+U can choose the wrong magnetic order, or give one to a crystal that really has none."], "caution": "Some of these results are doubtful; see the notes after them.", "structure": {"cell": {"a": 7.427, "c": 13.388}, "sites": [["Na", "2c", "1/3", "2/3", 0.25], ["Sr", "2b", 0, 0, 0], ["Ce", "2d", "2/3", "1/3", 0.25], ["Br", "12i", 0.0033, 0.3461, 0.627]], "relaxed_in": "r²SCAN+U (U = 1 eV on Ce)", "starting_structure": "a calculated one from the Alexandria database"}, "values": {"sites": {"Na": {"Vzz_1e21_V_per_m2": 0.017, "asymmetry": 0.0, "isotope": "23Na", "quadrupole_coupling_size_MHz": 0.044, "highest_NQR_line_MHz": 0.022}, "Sr": {"Vzz_1e21_V_per_m2": 0.44, "asymmetry": 0.0, "isotope": "87Sr", "quadrupole_coupling_size_MHz": 3.27, "highest_NQR_line_MHz": 0.544}, "Ce": {"Vzz_1e21_V_per_m2": null}, "Br": {"Vzz_1e21_V_per_m2": 8.89, "asymmetry": 0.92, "Vzz_axis": "at 27° to its shortest bond (to Ce)", "isotope": "79Br", "quadrupole_coupling_size_MHz": 66.4, "highest_NQR_line_MHz": 37.5}}}, "ground_state": {"method": "r²SCAN+U", "program": "dft", "energy_above_hull_meV_per_atom": 27, "magnetic_order": "ferromagnetic", "kind_of_order_is_decided_in_this_method": false}, "notes_on_the_results": {"notes": ["In 10²¹ V/m², Vzz comes out as +0.98 (asymmetry 0.00) at Ce. That isn't given as a value, since the f shell may be partly filled, and this calculation can't be relied on for which of its orbitals are filled.", "By Löwdin's projections, Br's p orbital along the axis of Vzz holds 1.76 electrons, and the two across it 1.86 each on average. These counts move charge from anions to cations, so they compare only between sites with like neighbours, and to about 0.03 electron. In our tests an imbalance of under 0.2 electron followed the gradient poorly.", "Where the asymmetry is near 1, Vzz's sign and axis say little.", "The remaining notes are on the crystal's structure and ground state.", "The magnetic order is undecided, since the lowest states are too close to rank with confidence. The spins lie 7.4 Å or more apart and hardly couple, so they would be paramagnetic at all but the lowest temperatures.", "The electrons with a U may settle in several states, and this is the lowest that a search found in this cell."]}, "run_times": {"this_property": ["r²SCAN+U single point with electric field gradients (18 atoms, 75 k-points, spin-polarised): 47 s on 16 vCPUs (Intel Xeon).", "r²SCAN+U single point (18 atoms, 75 k-points, spin-polarised): 54 s on 16 vCPUs (Intel Xeon).", "Together these used 27 vCPU-minutes."]}}